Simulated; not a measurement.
{"formula": "GaMo4Se8", "space_group": "F-43m", "property": "surface energy and band edges", "of": {"face": "(1 1 1)", "terminations": ["Mo, with 3 Se at 0.94 Å beneath it as cut", "Ga, with Se at 0.56 Å beneath it as cut"]}, "method": {"name": "r²SCAN on a slab, with HSE06 for the band edges that are marked so", "program": "dft", "known_error": "Magnets with a gap are untested, and on ten faces of other crystals ionisation energies were on average 0.8 eV too low in r²SCAN and 0.4 eV off in HSE06, and up to 1.7 and 1.1 too low."}, "notes": ["Those differ slightly, which adds to the error of any difference between the runs, and can by itself fail a check.", "The slab was started in the crystal's magnetic order, and no other was tried at the face.", "The band edges given are the crystal's own.", "The surface stress is rough: in our test on one face of a metal, it went from 0.8 to 1.9 N/m with the mesh and the thickness.", "The cut breaks 6.6 Mo–Se (2.75 to 2.79 Å) and 2.2 Ga–Se (2.42 Å) bonds per nm², for the two new faces together.", "The slab's two sides differ, so its energy and stress are their means, and any pair of numbers is in the order of the terminations.", "The slab's atoms weren't shaken in DFT, so any distortion that orders the orbitals at the face may have been missed. In our tests with a U on six faces whose ions have a choice of orbitals, shaking lowered two surface energies, by 12 and 23%.", "The slab is bare and stoichiometric. A learned potential (PET-OMat) chose its cut and starting positions, from which r²SCAN relaxed it, with its middle held. A reconstruction may have been missed.", "The remaining notes are on the crystal's structure and ground state.", "r²SCAN can choose the wrong magnetic order, or give one to a crystal that really has none."], "caution": "Some of these results are doubtful; see the notes after them.", "structure": {"cell": {"a": 10.252}, "sites": [["Ga", "4a", 0, 0, 0], ["Mo", "16e", 0.4007, 0.4007, 0.4007], ["Se", "16e", 0.1361, 0.1361, 0.1361], ["Se", "16e", 0.6352, 0.6352, 0.6352]], "relaxed_in": "r²SCAN", "starting_structure": "a measured one from the Crystallography Open Database", "slab": {"atoms": 39, "thickness_A": 17.7, "surface_cell": {"a": 7.25, "b": 7.25, "gamma": 119.5}}}, "values": {"mean_surface_energy_J_per_m2": 0.67, "ionisation_energy_eV": [3.7, 5.61], "electron_affinity_eV": [3.41, 5.32], "ionisation_energy_hse06_eV": [3.72, 6.15], "electron_affinity_hse06_eV": [2.82, 5.25], "work_function_eV": [3.57, 5.47], "mean_tensile_surface_stress_averaged_over_directions_N_per_m": 0.3, "outer_atoms_move_out_from_slab_middle_A": [{"Mo": -0.27}, {"Ga": -0.86}]}, "ground_state": {"method": "r²SCAN", "program": "dft", "energy_above_hull_meV_per_atom": 15, "magnetic_order": "ferromagnetic", "kind_of_order_is_decided_in_this_method": false}, "notes_on_the_results": {"notes": ["The slab has next to no gap. That may be because its faces have states of their own or charge passes between them, but also because its d or f electrons have filled other orbitals than in the crystal, so all its values are doubtful.", "HSE06 was run on a mesh that is coarse for a slab with no gap, so its band edges are less sure.", "The remaining notes are on the crystal's structure and ground state.", "The magnetic order is undecided, since the lowest states are too close to rank with confidence.", "A distortion to a lower symmetry strains the crystal by up to 0.9% and shifts atoms by up to 0.05 Å, which is averaged out in the structure that is given.", "In r²SCAN, a gap as narrow as this crystal's is often half the real one, or less."]}, "run_times": {"this_property": ["The learned potential PET-OMat, first guess at the structure, which DFT may not use (13 atoms): 13 s on 4 vCPUs (Intel Xeon).", "The learned potential PET-OMat, screening and relaxations of candidate slabs, 3 runs (at most 96 atoms): from 60 s (1 face) to 3.2 min (8 faces) on 16 vCPUs, summing to 6.0 min.", "r²SCAN relaxation in a fixed cell, 2 runs (26 atoms, 16 k-points, spin-polarised, cell with vacuum): 3.4 min (8 steps) and 3.8 min (7 steps) on 4 vCPUs (AMD EPYC 9R45).", "r²SCAN relaxation in a fixed cell, 5 runs (spin-polarised, cell with vacuum): from 81 s (26 atoms, 25 k-points, 4 steps) to 12 min (78 atoms, 8 k-points, 9 steps) on 16 vCPUs (AMD EPYC), summing to 24 min.", "r²SCAN single point, 4 runs (spin-polarised): from 67 s (13 atoms, 112 k-points) to 3.0 min (13 atoms, 132 k-points) on 4 vCPUs, summing to 6.7 min.", "r²SCAN single point, 11 runs (spin-polarised): from 26 s (26 atoms, 9 k-points, cell with vacuum) to 7.1 min (78 atoms, 12 k-points, cell with vacuum) on 16 vCPUs (AMD EPYC), summing to 30 min.", "r²SCAN single point (26 atoms, 64 k-points, spin-polarised, cell with vacuum): 6 s on one H100 GPU.", "r²SCAN single point, 2 runs (78 atoms, 40 k-points, spin-polarised, cell with vacuum): 6.7 to 10 min each on 32 vCPUs (AMD EPYC).", "r²SCAN single point with band energies, 2 runs (39 atoms, bands at 13 k-points, spin-polarised, cell with vacuum): 1.9 min (16 k-points) and 4.0 min (64 k-points) on 16 vCPUs (AMD EPYC).", "r²SCAN single point with band energies, 2 runs (13 atoms, bands at 1 k-point, spin-polarised): 20 s (3×3×3 k-mesh) and 32 s (4×4×4 k-mesh) on 4 vCPUs (AMD EPYC).", "r²SCAN single point with band energies (78 atoms, 40 k-points, bands at 17 k-points, spin-polarised, cell with vacuum): 9.1 min on 32 vCPUs (AMD EPYC).", "HSE06 single point with band energies, 2 runs (13 atoms, 3×3×3 k-mesh, spin-polarised): 91 s (bands at 4 k-points) and 3.0 min (bands at 5 k-points) on 16 vCPUs.", "PBEsol+U single point, 2 runs (13 atoms, 2×2×2 k-mesh, spin-polarised): 4 to 8 s each on 4 vCPUs.", "PBEsol+U search for the lowest filling of the orbitals (13 atoms, 2×2×2 k-mesh, spin-polarised, light settings): 89 s on 4 vCPUs (AMD EPYC 9R45).", "HSE06 single point with band energies (13 atoms, 3×3×3 k-mesh, bands at 4 k-points, spin-polarised): 3.3 min on 16 vCPUs (AMD EPYC).", "HSE06 single point, 2 runs (26 atoms, 9 k-points, spin-polarised, cell with vacuum): 33 to 95 min each on 16 vCPUs (AMD EPYC).", "r²SCAN relaxation in a fixed cell (78 atoms, 15 k-points, spin-polarised, cell with vacuum, 4 steps): 3.1 h on 16 vCPUs (AMD EPYC).", "HSE06 single point, unfinished (52 atoms, 6 k-points, spin-polarised, cell with vacuum): 5.0 h on 32 vCPUs (AMD EPYC).", "Together these used 278 vCPU-hours and 6 s of an H100.", "These runs were for 3 cuts of its faces together."]}}